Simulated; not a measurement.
{"formula": "Li5Mn5O12", "space_group": "C2/m", "property": "effective masses", "method": {"name": "r²SCAN+U without spin–orbit coupling or phonons, as the bare bands' conductivity masses, averaged over each edge's carriers at 300 K", "program": "The DFT code and BoltzTraP2 26.3.1"}, "notes": ["A carrier's mass is the harmonic mean over directions.", "The distance to the next band is the least at one k-point, among the states within 0.1 eV of the edge.", "The moments are held in their order, which a real crystal may have lost at 300 K. Another order, even of nearly the same energy, can halve or double a heavy mass.", "Values are capped at 50 mₑ. A heavier mass is only rough, and the interpolation's noise can make it far too light.", "These masses can depend strongly on the U, and with the same U two codes differed by a quarter in one of our tests. Real carriers in such a crystal may hop as small polarons, which are left out.", "The remaining notes are on the crystal's structure and ground state.", "In our tests on oxides, the gap in r²SCAN with a U missed measured ones by 0.5 eV on average, and was about as often too wide as too narrow.", "r²SCAN+U can choose the wrong magnetic order, or give one to a crystal that really has none."], "caution": "Some of these results are doubtful; see the notes after them.", "structure": {"cell": {"a": 4.925, "b": 8.764, "c": 10.252, "beta": 99.37}, "sites": [["Li", "2a", 0, 0, 0], ["Li", "8j", 0.2194, 0.1582, 0.2072], ["Mn", "2d", 0, 0.5, 0.5], ["Mn", "4g", 0, 0.3373, 0], ["Mn", "4h", 0, 0.1661, 0.5], ["O", "4i", 0.1953, 0, 0.5931], ["O", "4i", 0.3773, 0, 0.1019], ["O", "8j", 0.1407, 0.1859, 0.8956], ["O", "8j", 0.2107, 0.3229, 0.5999]], "relaxed_in": "r²SCAN+U (U = 1.7 eV on Mn)", "starting_structure": "a calculated one from the Alexandria database"}, "values": {"electron_mass_mₑ": 3.2, "electron_masses_by_direction_mₑ": {"along a": 1.8, "along b": 2.7, "normal to the ab plane": "over 50"}, "electron_density_of_states_mass_mₑ": 6.1, "effective_density_of_conduction_states_at_300_K_per_cm3": 3.8e+20, "distance_to_the_next_conduction_band_of_its_spin_eV": 0.13, "hole_mass_mₑ": 9.4, "hole_masses_by_direction_mₑ": {"along a": 3.9, "along b": 21, "normal to the ab plane": "over 50"}, "hole_density_of_states_mass_mₑ": 8.9, "effective_density_of_valence_states_at_300_K_per_cm3": 6.7e+20, "distance_to_the_next_valence_band_of_its_spin_eV": 0.06}, "ground_state": {"method": "r²SCAN+U", "program": "dft", "energy_above_hull_meV_per_atom": 75, "magnetic_order": "antiferromagnetic"}, "notes_on_the_results": {"notes": ["Electrons: 1.77 mₑ along a, 2.72 along b and 1200 normal to the ab plane, with a harmonic mean of 3.21. Their density-of-states mass, with all bands and valleys, is 6.10 mₑ. At the edge's own wavevector, the next band of its spin lies 0.46 eV higher. Among the states within 0.1 eV of the edge, that vertical distance falls to about 0.13 eV.", "Holes: 3.88 mₑ along a, 21.1 along b and 80 normal to the ab plane, with a harmonic mean of 9.44. Their density-of-states mass, with all bands and valleys, is 8.93 mₑ. At the edge's own wavevector, the next band of its spin lies 0.23 eV lower. Among the states within 0.1 eV of the edge, that vertical distance falls to about 0.06 eV.", "The gap of these bands, 1.00 eV, is well under HSE06's, 2.22, but HSE06 can overstate the gaps of such compounds, so either may be the nearer.", "The magnetic cell is twice as large as the crystal's primitive cell. That folds the bands, so the next band can be the same one, brought from another wavevector.", "The remaining notes are on the crystal's structure and ground state.", "The crystal's relaxation began in space group P-1 with 22 atoms in the primitive cell, and ended within 0.03 Å of the higher symmetry of space group C2/m."], "on_the_method": {"known_error": "We have no test on magnets or on bands as narrow as its electrons' and holes', whose masses depend strongly on the functional and the U, and whose real carriers often hop as small polarons."}}, "run_times": {"this_property": ["r²SCAN+U single point with band energies, 6 runs (44 atoms, 96 k-points, spin-polarised): from 62 s (bands at 1 k-point) to 5.9 min (bands at 320 k-points) on 16 vCPUs (Intel Xeon), summing to 18 min.", "BoltzTraP2, band interpolation and Boltzmann transport (44 atoms, 14 bands, 475 irreducible k-points): 12 s on 4 vCPUs (AMD EPYC).", "Together these used 4.8 vCPU-hours."]}}